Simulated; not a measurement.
{"formula": "ScMgAgGa", "space_group": "F-43m", "property": "plasma frequency and Fermi velocity", "method": {"name": "r²SCAN", "program": "The DFT code and BoltzTraP2 26.3.1", "known_error": "In our tests on 28 metals, its plasma frequencies missed the measured ones by 13% in the median and were mostly too high, most of all in the magnets Fe and FeSn, at 1.7 and 2.6 times the measured."}, "notes": ["BoltzTraP2 interpolated the bands from 104 irreducible k-points. The sums over the Fermi surface are at 300 K, without spin–orbit coupling. The plasma frequency is Drude's, unscreened. All electrons are taken to have one mean free path λ, which isn't calculated. Correlations that make electrons heavier are left out."], "values": {"plasma_frequency_eV": 5.31, "rms_fermi_velocity_1e5_m_per_s": 7.85, "resistivity_times_mean_free_path_1e-16_ohm_m2": 13.8}, "structure": {"cell": {"a": 6.661}, "sites": [["Sc", "4a", 0, 0, 0], ["Mg", "4b", 0.5, 0.5, 0.5], ["Ag", "4c", 0.25, 0.25, 0.25], ["Ga", "4d", 0.75, 0.75, 0.75]], "relaxed_in": "r²SCAN", "starting_structure": "a calculated one from the Open Quantum Materials Database"}, "ground_state": {"method": "r²SCAN", "program": "dft", "energy_above_hull_meV_per_atom": 50, "magnetic_order": "none"}, "notes_on_the_results": {"notes": ["On their own k-mesh, these sums have 0.32 states per eV and atom at the Fermi level."]}, "run_times": {"this_property": ["r²SCAN single point with band energies, 3 runs (4 atoms, 9×9×9 k-mesh): from 6 s (bands at 45 k-points) to 12 s (bands at 320 k-points) on 4 vCPUs (AMD EPYC), summing to 25 s.", "BoltzTraP2, band interpolation and Boltzmann transport, 2 runs (4 atoms, 3 bands): 8 s (104 irreducible k-points) and 9 s (45 irreducible k-points) on 4 vCPUs.", "Together these used 2.8 vCPU-minutes."]}}